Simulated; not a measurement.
{"formula": "Mo5Cr", "space_group": "Cmmm", "property": "plasma frequency and Fermi velocity", "method": {"name": "r²SCAN", "program": "The DFT code and BoltzTraP2 26.3.1", "known_error": "In our tests on 28 metals, its plasma frequencies missed the measured ones by 13% in the median and were mostly too high, most of all in the magnets Fe and FeSn, at 1.7 and 2.6 times the measured."}, "notes": ["BoltzTraP2 interpolated the bands from 3591 irreducible k-points. The sums over the Fermi surface are at 300 K, without spin–orbit coupling. The plasma frequency is Drude's, unscreened. All electrons are taken to have one mean free path λ, which isn't calculated. Correlations that make electrons heavier are left out.", "These are the figures of the magnetic order that is given, and can change much with that order.", "The remaining notes are on the crystal's structure and ground state.", "r²SCAN puts the magnetic metals Cr, Fe and Co too low in energy beside many of their compounds, so one that has been made can seem unstable, most of all where that element is among its competing phases.", "r²SCAN can give a metal moments that are too large, or that the real one lacks, and can choose the wrong order."], "values": {"plasma_frequency_eV": 5.3, "rms_fermi_velocity_1e5_m_per_s": 6.04, "resistivity_times_mean_free_path_1e-16_ohm_m2": 11.6, "lowest_plasma_frequency_eV": 4.16, "highest_plasma_frequency_eV": 5.84, "resistivity_times_mean_free_path_along_best_axis_1e-16_ohm_m2": 9.36, "resistivity_times_mean_free_path_along_worst_axis_1e-16_ohm_m2": 19.0}, "structure": {"cell": {"a": 3.119, "b": 13.205, "c": 4.402}, "sites": [["Mo", "2a", 0, 0, 0], ["Mo", "4i", 0, 0.3357, 0], ["Mo", "4j", 0, 0.1655, 0.5], ["Cr", "2c", 0.5, 0, 0.5]], "relaxed_in": "r²SCAN", "starting_structure": "a calculated one from the Alexandria database"}, "ground_state": {"method": "r²SCAN", "program": "dft", "energy_above_hull_meV_per_atom": 86, "magnetic_order": "antiferromagnetic"}, "notes_on_the_results": {"notes": ["The plasma frequency is 5.84 eV along c, 5.73 along a and 4.16 along b, with a root mean square of 5.30. On their own k-mesh, these sums have 0.45 states per eV and atom at the Fermi level.", "The resistivity times λ is 9.36 × 10⁻¹⁶ Ω m² along c, 10.1 along a and 19.0 along b, with a harmonic mean of 11.6."]}, "run_times": {"this_property": ["r²SCAN single point with band energies, 19 runs (12 atoms, 486 k-points, spin-polarised): from 22 s (bands at 90 k-points) to 51 s (bands at 320 k-points) on 16 vCPUs (AMD EPYC), summing to 13 min.", "BoltzTraP2, band interpolation and Boltzmann transport, 4 runs (12 atoms, 34 bands): from 19 s (219 irreducible k-points) to 33 s (1,320 irreducible k-points) on 4 vCPUs (AMD EPYC), summing to 96 s.", "BoltzTraP2, band interpolation and Boltzmann transport (12 atoms, 34 bands, 3,591 irreducible k-points): 86 s on 32 vCPUs (AMD EPYC).", "Together these used 4.3 vCPU-hours."]}}